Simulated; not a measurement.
{"material": "amorphous SiO₂/largely crystalline HfO₂ with an oxide layer of 50% Be and 50% Cs", "family": "dipole layers between amorphous silica and largely crystalline hafnia", "design": {"dopant": "Cs", "codopant": "Be", "share": 50}, "added_cations_1e14_per_cm2": {"Be": 3.63, "Cs": 3.63}, "method": "Learned potentials made this structure. NEP89 quenched the two films, and PET-MAD relaxed them, and then, with every mass set to 25 u, melted the middle of the stack at 5000 K, held it at 3200 K for 4.5 ps, cooled it to 1400 K in 9 ps and then to 100 K, and relaxed it. r²SCAN at 500 eV (PAW, Γ point, dipole correction) then relaxed it for up to 12 steps, towards 0.12 eV/Å. Atoms tagged 0 stayed where the potentials put them, and those tagged 2 moved as one body. The undoped stacks' and crystalline oxides' values were calculated beforehand in the DFT code, with the same PAW files. A threshold shift is the vacuum step of a blank, which is the same stack with a layer of HfO₂, less this stack's.", "check_against_measurements": "This method missed its check: for six elements, differences between mean shifts were 0.32 V off, where 0.25 was allowed and predicting no change gives 0.44. That supports a large change's direction, and not its size. The other quantities are unchecked. No measured shift was compared for Be. No measured shift was compared for Cs.", "limits": "There is no silicon channel, gate metal or fixed charge, and the layer was put at the interface by hand. The potentials have no explicit long-range electrostatics. PET-MAD's energies favour large dipoles more than r²SCAN's do, so it probably exaggerates differences between layers. The slab's free faces can set its gap. The melt's height is fixed by an assumed volume for each oxide, which the added thickness mostly repeats.", "note": "This is one small glass. Its step scatters from glass to glass by 0.6 to 1.2 V, depending on the layer, so only the mean of many is a prediction. A state's shares are as the DFT code divides it among the atoms, and another division would give other shares.", "zero_of_the_shifts": "The blank only adds HfO₂ to HfO₂, which should shift nothing, yet its vacuum step lies 0.26 ± 0.05 V from that of the stack with no layer, for an unknown cause. So the zero of these shifts is unsure by about that much, and those from the blank were mostly more negative than the measured ones.", "threshold_shift_of_all_cells_V": {"mean": -1.373, "standard_error": 0.101, "cells": 124, "mean_from_the_stack_with_no_layer": -1.105}, "r2SCAN": {"vacuum_step_hafnia_less_silica_eV": -1.51, "slab_gap_eV": 2.661, "highest_filled_state_shares": {"O": 0.93, "Si": 0.07, "Hf": 0.0, "Be": 0.0, "Cs": 0.0}, "lowest_empty_state_shares": {"O": 0.39, "Si": 0.0, "Hf": 0.61, "Be": 0.0, "Cs": 0.0}, "threshold_shift_V": 0.082, "largest_force_left_eV_per_angstrom": 0.08, "dopants": {"Be": {"effective_coordination_number": 3.05, "oxygen_bond_angstrom": 1.572, "share_of_its_oxygens_on_Si": 0.27, "share_of_its_oxygens_on_Hf": 0.73}, "Cs": {"effective_coordination_number": 6.66, "oxygen_bond_angstrom": 3.111, "share_of_its_oxygens_on_Si": 0.57, "share_of_its_oxygens_on_Hf": 0.48}}, "Si_O_Si_bridges": 45, "oxygens_on_one_Si": 6, "O_O_bonds": 0}, "structure_from_the_learned_potentials": {"cell_angstrom": [10.5, 10.5, 29.0], "elements": "O Si Si Si O O O Si O O O Si Si O Si O Si Si Si O Si O O Si O O O Si Si O O O O O Si O O Si O O Si O O O O Si O O Si O O O O Si O Si O O O Si Si O O Si O O O O O O O O O O O O O O O Hf O O O Hf O O O Hf O O Hf O Hf O O O O Hf O O O Hf O O Hf O O Hf Hf Hf O O O Hf O Hf O O O O O Hf Hf Hf Hf O O O Hf Hf O O Hf O O O Hf Hf Hf O Hf O O O Be Be Cs O Cs O O Cs Cs Be O O Be O", "tags": "00111100000110111001000110100110001110100111110011010100111110001101111012212111111212121221211121122221122121122121221212122111122212221121222111111111111111", "positions_angstrom": [[3.377, 3.662, 6.013], [4.443, 4.417, 6.997], [7.112, 6.539, 9.198], [4.056, 1.752, 11.836], [7.571, 7.045, 12.363], [1.634, 6.368, 12.147], [4.053, 10.207, 8.462], [3.452, 9.07, 7.459], [10.32, 10.194, 5.826], [0.429, 7.787, 7.11], [9.6, 4.135, 7.324], [2.953, 8.665, 13.458], [4.989, 10.087, 9.874], [0.727, 4.237, 5.369], [5.24, 5.717, 14.496], [4.047, 0.458, 10.908], [0.895, 7.741, 11.59], [1.226, 7.245, 8.458], [0.24, 4.218, 8.443], [3.798, 5.472, 13.643], [5.361, 7.169, 6.941], [0.87, 9.965, 8.281], [9.397, 2.346, 5.336], [8.32, 8.125, 11.391], [0.765, 1.284, 10.144], [4.699, 8.564, 6.555], [8.295, 1.904, 11.052], [9.644, 3.925, 5.738], [10.428, 0.563, 8.957], [1.599, 8.905, 12.534], [9.05, 10.452, 9.494], [4.219, 6.012, 6.874], [7.773, 5.666, 7.969], [6.551, 6.678, 5.949], [1.345, 2.418, 11.151], [4.538, 3.044, 10.965], [9.873, 3.808, 9.778], [0.819, 9.331, 6.781], [5.094, 4.895, 15.893], [2.749, 7.837, 8.296], [1.814, 3.294, 6.216], [8.216, 7.546, 9.874], [2.444, 1.94, 12.234], [6.119, 8.683, 17.862], [6.283, 5.083, 13.327], [3.287, 6.195, 12.25], [6.019, 4.172, 6.604], [0.948, 5.666, 8.554], [7.833, 0.416, 10.463], [6.404, 0.532, 9.752], [9.992, 1.498, 7.703], [9.84, 7.934, 12.011], [1.41, 1.772, 5.805], [3.652, 4.065, 10.082], [2.364, 9.515, 6.33], [7.235, 5.285, 6.459], [3.844, 7.698, 12.516], [2.082, 3.6, 10.306], [0.877, 7.786, 9.984], [9.201, 3.261, 11.161], [7.146, 5.509, 12.001], [4.112, 3.984, 8.522], [5.928, 7.349, 8.469], [10.37, 1.303, 6.122], [6.626, 5.559, 10.449], [0.047, 2.898, 12.04], [1.483, 3.366, 7.814], [7.948, 9.704, 11.598], [5.395, 8.716, 10.486], [8.382, 4.412, 11.972], [3.756, 5.506, 10.861], [8.346, 4.826, 5.343], [0.097, 4.128, 18.406], [3.305, 5.247, 21.847], [10.304, 10.496, 21.844], [5.069, 1.332, 20.014], [6.804, 7.774, 21.656], [5.135, 9.068, 20.113], [1.894, 10.4, 16.199], [1.608, 0.181, 18.088], [4.505, 9.819, 16.438], [2.942, 4.308, 18.485], [6.76, 0.817, 18.11], [10.305, 3.773, 23.232], [8.211, 9.494, 16.35], [8.553, 2.479, 23.604], [8.53, 3.787, 20.057], [1.554, 1.11, 22.126], [3.347, 6.704, 17.419], [5.053, 7.732, 23.612], [3.305, 3.772, 23.229], [8.598, 1.212, 19.942], [5.056, 1.109, 22.126], [1.337, 6.658, 19.89], [6.292, 10.234, 14.367], [3.423, 1.369, 18.0], [3.303, 2.521, 21.643], [8.648, 10.358, 18.099], [5.771, 7.203, 14.891], [1.558, 4.92, 23.663], [3.304, 10.494, 21.841], [8.554, 6.365, 22.144], [1.554, 2.479, 23.597], [2.925, 9.489, 19.123], [1.476, 5.657, 18.066], [8.555, 10.176, 23.66], [10.305, 5.249, 21.851], [6.629, 7.68, 19.524], [10.303, 9.029, 23.239], [6.278, 8.937, 15.804], [1.456, 5.866, 16.089], [5.054, 2.478, 23.598], [10.297, 2.524, 21.645], [8.582, 5.064, 18.515], [5.055, 4.918, 23.662], [10.111, 7.775, 19.547], [10.295, 7.776, 21.657], [8.552, 7.733, 23.618], [8.328, 8.946, 19.463], [6.803, 2.522, 21.644], [9.972, 6.555, 17.937], [8.554, 1.112, 22.129], [6.929, 2.488, 19.378], [5.056, 6.361, 22.14], [6.806, 3.771, 23.232], [0.13, 9.33, 18.45], [2.689, 8.075, 14.975], [1.555, 1.659, 19.883], [4.85, 5.457, 18.029], [3.304, 9.028, 23.235], [6.806, 5.248, 21.848], [1.556, 10.174, 23.657], [10.163, 2.525, 19.523], [5.053, 10.174, 23.658], [1.552, 7.733, 23.61], [8.556, 4.92, 23.664], [3.518, 2.649, 19.496], [4.886, 10.271, 18.466], [6.804, 9.027, 23.238], [5.29, 3.689, 19.037], [1.554, 6.362, 22.14], [6.805, 10.494, 21.844], [3.302, 7.772, 21.655], [8.473, 6.505, 20.059], [5.024, 0.245, 13.761], [3.166, 9.726, 15.618], [9.489, 6.547, 14.898], [3.603, 10.055, 13.941], [9.991, 0.086, 14.029], [5.052, 6.379, 19.907], [4.916, 1.657, 13.172], [2.622, 2.971, 15.285], [6.987, 2.544, 15.112], [2.592, 6.889, 16.021], [6.839, 6.096, 18.03], [10.234, 1.262, 17.887], [3.636, 8.715, 20.299], [7.751, 3.411, 17.739]]}, "structure_after_r2SCAN": {"cell_angstrom": [10.5, 10.5, 29.0], "elements": "O Si Si Si O O O Si O O O Si Si O Si O Si Si Si O Si O O Si O O O Si Si O O O O O Si O O Si O O Si O O O O Si O O Si O O O O Si O Si O O O Si Si O O Si O O O O O O O O O O O O O O O Hf O O O Hf O O O Hf O O Hf O Hf O O O O Hf O O O Hf O O Hf O O Hf Hf Hf O O O Hf O Hf O O O O O Hf Hf Hf Hf O O O Hf Hf O O Hf O O O Hf Hf Hf O Hf O O O Be Be Cs O Cs O O Cs Cs Be O O Be O", "tags": "00111100000110111001000110100110001110100111110011010100111110001101111012212111111212121221211121122221122121122121221212122111122212221121222111111111111111", "positions_angstrom": [[3.377, 3.662, 6.013], [4.443, 4.417, 6.997], [7.1, 6.532, 9.172], [4.009, 1.754, 11.79], [7.422, 7.046, 12.3], [1.495, 6.348, 12.023], [4.053, 10.207, 8.462], [3.452, 9.07, 7.459], [10.32, 10.194, 5.826], [0.429, 7.787, 7.11], [9.6, 4.135, 7.324], [2.856, 8.624, 13.218], [5.028, 10.107, 9.855], [0.727, 4.237, 5.369], [5.1, 5.548, 14.264], [4.043, 0.462, 10.868], [0.745, 7.725, 11.499], [1.226, 7.245, 8.458], [0.24, 4.218, 8.443], [3.653, 5.401, 13.434], [5.361, 7.169, 6.941], [0.87, 9.965, 8.281], [9.397, 2.346, 5.336], [8.18, 8.148, 11.35], [0.742, 1.278, 10.15], [4.699, 8.564, 6.555], [8.274, 1.931, 11.064], [9.644, 3.925, 5.738], [10.428, 0.563, 8.957], [1.492, 8.913, 12.349], [9.038, 10.477, 9.489], [4.219, 6.012, 6.874], [7.773, 5.666, 7.969], [6.551, 6.678, 5.949], [1.305, 2.426, 11.134], [4.482, 3.072, 10.964], [9.861, 3.801, 9.76], [0.819, 9.331, 6.781], [4.964, 4.66, 15.607], [2.749, 7.837, 8.296], [1.814, 3.294, 6.216], [8.185, 7.545, 9.845], [2.402, 1.918, 12.191], [6.058, 8.535, 17.515], [6.166, 4.953, 13.129], [3.147, 6.176, 12.082], [6.019, 4.172, 6.604], [0.948, 5.666, 8.554], [7.812, 0.45, 10.44], [6.398, 0.618, 9.71], [9.992, 1.498, 7.703], [9.709, 7.912, 11.961], [1.41, 1.772, 5.805], [3.601, 4.055, 10.042], [2.364, 9.515, 6.33], [7.235, 5.285, 6.459], [3.736, 7.666, 12.272], [2.033, 3.597, 10.279], [0.758, 7.821, 9.909], [9.182, 3.287, 11.142], [7.085, 5.494, 11.907], [4.112, 3.984, 8.522], [5.928, 7.349, 8.469], [10.37, 1.303, 6.122], [6.588, 5.515, 10.365], [0.021, 2.922, 12.034], [1.483, 3.366, 7.814], [7.915, 9.744, 11.575], [5.528, 8.787, 10.489], [8.386, 4.469, 11.926], [3.66, 5.537, 10.699], [8.346, 4.826, 5.343], [-0.075, 3.892, 17.979], [3.129, 5.003, 21.43], [10.127, 10.252, 21.427], [4.905, 1.105, 19.614], [6.627, 7.53, 21.24], [4.953, 8.813, 19.72], [1.737, 10.232, 15.861], [1.439, -0.043, 17.744], [4.379, 9.617, 16.122], [2.758, 4.07, 18.084], [6.603, 0.611, 17.706], [10.128, 3.529, 22.815], [8.126, 9.243, 15.98], [8.376, 2.235, 23.187], [8.354, 3.551, 19.634], [1.378, 0.865, 21.709], [3.205, 6.49, 17.067], [4.877, 7.487, 23.195], [3.129, 3.527, 22.812], [8.426, 0.983, 19.536], [4.88, 0.864, 21.709], [1.176, 6.42, 19.483], [6.199, 10.107, 14.089], [3.264, 1.142, 17.626], [3.126, 2.276, 21.226], [8.48, 10.111, 17.735], [5.602, 7.03, 14.66], [1.382, 4.675, 23.246], [3.128, 10.249, 21.424], [8.378, 6.121, 21.727], [1.377, 2.235, 23.18], [2.742, 9.247, 18.74], [1.312, 5.434, 17.658], [8.378, 9.932, 23.243], [10.129, 5.005, 21.434], [6.48, 7.451, 19.128], [10.127, 8.784, 22.822], [6.168, 8.77, 15.47], [1.32, 5.711, 15.696], [4.878, 2.234, 23.181], [10.12, 2.28, 21.228], [8.414, 4.836, 18.104], [4.878, 4.674, 23.245], [9.943, 7.535, 19.142], [10.119, 7.531, 21.24], [8.375, 7.488, 23.202], [8.186, 8.708, 19.115], [6.627, 2.278, 21.227], [9.811, 6.325, 17.535], [8.377, 0.868, 21.712], [6.751, 2.264, 18.958], [4.88, 6.116, 21.723], [6.629, 3.527, 22.815], [-0.041, 9.097, 18.059], [2.583, 7.971, 14.702], [1.372, 1.425, 19.473], [4.681, 5.22, 17.672], [3.128, 8.783, 22.818], [6.63, 5.003, 21.432], [1.379, 9.93, 23.24], [9.985, 2.296, 19.102], [4.877, 9.93, 23.241], [1.375, 7.488, 23.194], [8.38, 4.676, 23.247], [3.346, 2.423, 19.099], [4.739, 10.057, 18.11], [6.628, 8.782, 22.821], [5.105, 3.459, 18.673], [1.378, 6.117, 21.723], [6.629, 10.25, 21.427], [3.126, 7.528, 21.238], [8.313, 6.259, 19.648], [4.921, 0.179, 13.59], [3.039, 9.582, 15.339], [9.376, 6.522, 14.642], [3.499, 10.001, 13.716], [10.014, 0.055, 13.901], [4.883, 6.158, 19.523], [4.834, 1.646, 13.144], [2.508, 2.8, 15.047], [7.128, 2.407, 14.646], [2.465, 6.733, 15.68], [6.667, 5.892, 17.651], [10.044, 1.029, 17.48], [3.461, 8.43, 19.874], [7.547, 3.209, 17.325]]}, "run_times": ["melt and quench of 2 cells with the learned potential PET-MAD, 64 runs (158 atoms): 2,095 to 4,221 s each on 4 vCPUs (AMD EPYC, Intel Xeon).", "r²SCAN relaxation, 125 runs (158 atoms): 93 to 1,151 s each on 16 vCPUs (AMD EPYC, Intel Xeon).", "HSE06 single point, 4 runs (158 atoms): 336 to 896 s each on 16 vCPUs (AMD EPYC, Intel Xeon)."]}